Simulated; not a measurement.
{"material": "amorphous Ta₉₂Nb₈ oxide", "family": "optical oxide films and glasses", "design": {"base": "Ta", "second": "Nb", "second_percent": 8, "third": null, "third_percent": 0, "fourth": null, "fourth_percent": 0}, "nominal_atomic_percent": {"Nb": 2.29, "O": 71.43, "Ta": 26.29}, "method": "One cell of this glass, which learned potentials quenched from the melt and DFT then relaxed. One cell's values scatter about the glass's. Springs kept the hot anions from pairing. So fast a quench leaves more disorder than a real glass has, and the composition may really crystallise or unmix. VASP then calculated the cells in r²SCAN+rVV10 at one k-point, without spin. A cell counts as relaxed if no force is over 0.15 eV/Å. A learned potential proposes how the ions follow a strain or a field, and directions in which it slides are pinned. That can leave one cell's modulus a fifth too high. The moduli are Voigt's averages, an upper bound. Neighbours are counted within 1.32 times the cation's usual distance to its three nearest anions, and their means are over the cations. The mean bond length averages each kind of bond's median. The formation energy is from the elements' crystals and molecules, whose runs had their own cutoff and k-meshes, with no correction. The electrons' responses are plain r²SCAN's. The spectrum is of independent electrons on a finer mesh, with the empty bands raised by HSE06's shift. Tauc's line is fitted where α is 30,000 to 200,000 per cm, and no gap is given where it ends well below the cells' lowest transitions. The index is at 633 nm, from ε∞ in a finite field, with that spectrum's dispersion.", "check_against_measurements": {"summary": "Against measurements on dense films and bulk glasses of oxides and oxynitrides, this method's mean error, and its root-mean-square error in a change, were: density 1% low and 5% (45 cases); Young's modulus 18% low and 21% (29 cases); index 1% high and 3% (34 cases); dielectric constant κ 3% low and 37% (76 cases); Tauc gap 13% low and 23% (31 cases, and 1 with no value). Over amorphous materials of all sorts, they were 1% high and 2% for 50 bond lengths, and 1% high and 13% for 53 coordination numbers. No formation energy or thermal conductivity was compared.", "properties": {"density": {"bar": "met", "least_change_taken_as_resolved": "12%"}, "Young's modulus": {"bar": "missed, with an error in a change of 21% (23% among films), against a bar of 11% and 64% for predicting no change", "least_change_taken_as_resolved": "26%"}, "refractive index": {"bar": "missed, with an error in a change of 4.1% among films, against a bar of 3.5% and 19% for predicting no change", "least_change_taken_as_resolved": "7%"}, "dielectric constant κ": {"bar": "missed, with an error in a change of 37% (45% among films), against a bar of 15% and 90% for predicting no change", "least_change_taken_as_resolved": "57%"}, "Tauc gap": {"bar": "missed, with an error in a change of 23%, against a bar of 9% and 39% for predicting no change", "least_change_taken_as_resolved": "26%"}, "mean bond length": {"bar": "missed, with an error in a change of 2.7% among films, against a bar of 2% and 22% for predicting no change", "least_change_taken_as_resolved": "4%"}, "mean coordination number": {"bar": "missed, with an error in a change of 13% (15% among films), against a bar of 10% and 69% for predicting no change", "least_change_taken_as_resolved": "17%"}}}, "atoms_in_the_cell": {"Nb": 2, "O": 70, "Ta": 26}, "density_g_per_cm3": 6.689, "youngs_modulus_gpa": 89.751, "mean_coordination": 5.643, "mean_bond_length_angstrom": 1.939, "formation_energy_ev_per_atom": -2.996, "bulk_modulus_gpa": 71.53, "shear_modulus_gpa": 34.763, "failures": [], "structure_from_the_learned_potential": {"cubic_cell_side_angstrom": 11.573, "positions_angstrom": {"Nb": [[10.142, 4.51, 5.171], [3.214, 5.63, 1.346]], "O": [[1.883, 2.895, 3.972], [4.549, 1.883, 1.434], [3.717, 0.907, 7.808], [8.677, 1.608, 10.471], [0.618, 10.143, 1.548], [9.238, 0.911, 7.041], [4.4, 4.523, 2.463], [11.43, 8.936, 10.664], [10.886, 3.001, 2.43], [1.605, 7.114, 9.341], [1.466, 1.417, 8.689], [1.972, 1.155, 1.938], [5.521, 9.074, 0.722], [6.194, 2.872, 10.674], [2.871, 8.955, 11.551], [9.24, 10.583, 11.186], [3.608, 5.539, 11.154], [0.13, 7.749, 7.028], [10.897, 0.753, 0.555], [4.419, 8.097, 4.268], [9.421, 2.85, 5.145], [6.354, 9.365, 9.451], [6.432, 9.613, 3.364], [10.431, 5.215, 1.115], [1.092, 9.613, 8.377], [6.631, 0.391, 0.454], [2.146, 10.878, 6.614], [3.682, 10.223, 9.187], [11.036, 10.36, 6.268], [5.784, 0.535, 9.539], [1.475, 6.346, 1.778], [4.426, 7.59, 9.898], [4.719, 3.192, 8.179], [9.138, 5.439, 6.431], [5.58, 8.153, 6.701], [10.342, 6.464, 9.27], [6.913, 3.348, 5.323], [10.815, 7.887, 2.535], [7.404, 5.11, 9.295], [9.877, 9.085, 8.542], [2.301, 3.853, 1.426], [0.308, 5.284, 4.145], [8.701, 10.899, 2.063], [8.017, 10.044, 6.927], [2.321, 4.45, 9.184], [2.532, 3.245, 6.702], [9.53, 9.496, 4.166], [0.075, 4.136, 6.276], [5.508, 5.689, 4.915], [6.259, 0.826, 6.383], [4.086, 11.211, 11.537], [7.98, 0.567, 4.559], [4.212, 7.142, 1.896], [3.436, 10.086, 2.425], [11.099, 0.094, 3.415], [2.744, 8.145, 6.266], [9.555, 5.187, 3.42], [9.507, 3.841, 8.833], [2.88, 5.645, 5.115], [7.943, 7.267, 7.971], [4.58, 2.73, 4.055], [1.473, 11.217, 10.708], [10.762, 11.461, 9.077], [7.342, 2.478, 7.994], [8.475, 4.06, 0.046], [8.683, 2.007, 1.708], [3.948, 6.155, 7.609], [3.544, 2.098, 10.33], [7.272, 4.176, 2.651], [0.96, 9.226, 4.368]], "Ta": [[3.172, 6.19, 9.308], [11.307, 6.079, 2.468], [5.551, 1.52, 7.997], [2.452, 10.537, 0.72], [4.729, 9.295, 10.546], [11.079, 10.769, 10.763], [0.083, 1.349, 2.152], [2.839, 2.757, 8.581], [6.94, 8.751, 7.781], [8.959, 5.576, 8.358], [11.426, 7.997, 8.937], [7.92, 3.291, 9.905], [4.806, 8.85, 2.542], [2.273, 11.247, 8.473], [5.061, 1.426, 11.219], [8.048, 10.514, 3.687], [1.229, 9.198, 6.36], [9.808, 10.728, 7.526], [1.744, 4.173, 5.329], [4.219, 6.953, 5.783], [9.02, 3.869, 1.82], [8.433, 0.554, 0.448], [3.292, 2.727, 2.544], [11.25, 9.675, 3.18], [7.889, 1.825, 6.081], [5.88, 4.121, 3.97]]}}, "structure_relaxed_by_dft": {"cubic_cell_side_angstrom": 11.427, "positions_angstrom": {"Nb": [[10.237, 4.154, 4.96], [3.325, 5.564, 1.226]], "O": [[1.591, 2.469, 3.668], [4.657, 1.714, 1.692], [3.704, 0.975, 8.013], [8.629, 1.56, 10.717], [0.411, 10.041, 1.289], [8.774, 0.538, 6.942], [4.516, 4.302, 2.151], [11.071, 8.986, 10.323], [10.497, 2.952, 2.958], [1.588, 7.279, 9.079], [1.411, 1.58, 8.645], [2.001, 1.059, 1.692], [5.479, 9.011, 0.505], [6.195, 2.413, 10.248], [2.698, 8.664, 0.086], [9.137, 10.425, 11.332], [3.763, 5.535, 10.901], [0.031, 7.875, 6.804], [10.747, 0.947, 0.836], [4.38, 8.096, 4.129], [8.974, 2.817, 5.236], [6.522, 9.224, 9.031], [6.47, 9.406, 3.069], [10.503, 4.902, 1.138], [0.61, 9.866, 8.104], [6.597, 0.291, 0.726], [2.158, 10.856, 6.522], [3.449, 9.974, 9.01], [10.929, 10.566, 5.956], [5.6, 0.088, 9.634], [1.634, 6.297, 1.712], [4.447, 7.696, 9.64], [4.716, 3.234, 8.244], [9.641, 5.173, 6.407], [5.513, 7.956, 6.68], [10.171, 6.531, 9.117], [6.343, 3.002, 5.091], [10.718, 7.745, 2.274], [7.432, 4.954, 9.192], [9.264, 9.17, 8.017], [2.229, 3.816, 1.31], [0.555, 5.072, 4.014], [9.008, 10.668, 2.453], [7.502, 9.602, 5.859], [2.249, 4.567, 9.16], [2.628, 3.299, 6.719], [9.443, 9.016, 4.222], [0.279, 3.382, 5.78], [5.474, 5.73, 4.831], [5.979, 0.754, 6.651], [3.987, 11.006, 11.351], [7.611, 0.502, 4.47], [4.423, 6.944, 1.848], [3.426, 10.004, 2.356], [11.241, 0.067, 3.498], [2.648, 8.203, 6.162], [9.563, 5.281, 3.427], [9.578, 3.691, 8.869], [2.84, 5.624, 5.072], [7.917, 6.875, 7.428], [3.795, 3.241, 4.163], [1.472, 11.066, 10.493], [10.53, 0.213, 9.232], [7.352, 2.45, 7.922], [8.266, 4.043, 0.175], [8.384, 2.086, 1.978], [3.892, 6.066, 7.478], [3.586, 2.175, 10.435], [7.206, 4.397, 2.801], [0.82, 9.129, 4.133]], "Ta": [[3.214, 6.318, 9.15], [11.299, 5.956, 2.42], [5.581, 1.551, 8.324], [2.326, 10.263, 0.724], [4.949, 9.464, 10.144], [10.925, 10.823, 10.88], [0.211, 1.486, 2.466], [2.837, 2.871, 8.654], [7.13, 8.531, 7.381], [8.979, 5.417, 8.201], [11.317, 8.003, 8.727], [8.017, 3.187, 9.884], [4.807, 8.749, 2.352], [2.197, 11.234, 8.405], [5.003, 1.231, 11.296], [7.88, 10.126, 4.047], [1.089, 9.324, 6.038], [10.04, 10.801, 7.57], [2.059, 3.899, 5.093], [4.072, 7.045, 5.689], [8.878, 3.907, 1.965], [8.401, 0.504, 0.877], [3.123, 2.602, 2.366], [10.797, 9.544, 2.996], [7.529, 1.714, 5.978], [5.638, 4.217, 3.866]]}}, "run_times": ["melt and quench on the learned potential PET-MAD-S 1.6 (with VASP's single points, to correct its pressure), 6 runs (98 atoms): 4,199 to 7,758 s each on 4 vCPUs (AMD EPYC, Intel Xeon).", "r²SCAN+rVV10 relaxation in VASP, 6 runs (98 atoms): 755 to 2,480 s each on 16 vCPUs (AMD EPYC, Intel Xeon).", "r²SCAN response to a field in VASP, 4 runs (98 atoms): 1,616 to 2,881 s each on 16 vCPUs (AMD EPYC, Intel Xeon).", "r²SCAN+rVV10 force constants in VASP, 4 runs (98 atoms): 518 to 1,054 s each on 16 vCPUs (AMD EPYC, Intel Xeon).", "r²SCAN+rVV10 elastic constants in VASP, 5 runs (98 atoms): 832 to 1,442 s each on 16 vCPUs (AMD EPYC, Intel Xeon).", "HSE06 levels in VASP, 4 runs (98 atoms): 259 to 355 s each on 16 vCPUs (AMD EPYC, Intel Xeon).", "r²SCAN optical spectrum in VASP, 4 runs (98 atoms): 523 to 1,082 s each on 16 vCPUs (AMD EPYC, Intel Xeon).", "r²SCAN+rVV10 elastic constants in VASP, with no result: 1,549 s on 16 vCPUs (AMD EPYC)."]}